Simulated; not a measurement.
{"series": "Al through openings in monolayer 1T-HfSe₂", "what_changes": "the opening", "about": "These values are gathered from the members' own records, and the series may have further members that aren't given here. A pair of members is compared in the methods that have both. The methods disagree on it if two put it in opposite orders, each by more than any stated margin, and it's otherwise too close to tell if one is within that margin. Signs are counted likewise. A percentage is null where the mean size is within the margin. Agreement between methods doesn't show that they're right.", "quantities": [{"quantity": "the barrier for one neutral atom to pass through, from where it lands on the upper face (0 where it falls into the opening; a low one can hide a deep trap, as it leaves out the energy to get away), in eV", "methods_and_checks": ["Plane-wave PAW DFT in our DFT code, on a neutral, free-standing sheet. r²SCAN+rVV10 (in TaS₂ and NbS₂, rev-vdW-DF2) relaxed the minima and paths, which the learned potential PET-MAD-S 1.6 proposed, and the other functionals are single points at its structures. The barriers are unchecked, as we found no measured one for a metal's passage through a known opening. Against related measurements, mostly on supported sheets or bulk crystals, r²SCAN+rVV10 missed two of our marks. Taking a top under the free atom's energy plus 0.3 eV as passable, it gave 4 of 5 reported outcomes (3 of them inferred with DFT's help), but not the only one that was blocked, Au at bilayer silica. For K on graphene it gave a binding 46% (0.46 eV) stronger, and a height just over 7% lower, than those on graphite, against marks of 25% and 7%. It met our marks on 6 bond lengths in graphene's holes (1.2% off on average; 4 are EXAFS fits of N-doped carbon powders) and on adatoms' sites and magnetism (5 of 6 right, but not Co's site). The search can miss a lower path or minimum. A second one, with other random starts and twice the effort, moved 5 of 58 random cases' barriers by over 0.1 eV: one down by 0.4 eV (53%), and four up by 8 to 14%. Another learned potential led DFT to a barrier over 0.1 eV lower in 2 of 27 (by 4 to 5%), and to such a deeper minimum in 1 of 28 (by 7% of its binding). Cells about twice as large moved 10 barriers by 0.05 eV on average (1.5% of their mean, but 45% of the smallest), and their binding energies by up to 7%, though the cases that depend most on the k-mesh weren't among them. In 4 cases VASP, on the same structures, differed by up to 0.02 eV in the barrier (at most 8%) and up to 0.13 eV in the binding energy (29% of that one)."], "members": [{"member": "no defect", "note": "The finer k-mesh moved r²SCAN+rVV10's barrier from 2.19 to 2.67 eV, so it probably depends on the cell's size too. On that mesh the guest leaves a band partly filled, which at this coverage costs an energy that a lone atom wouldn't pay.", "r²SCAN+rVV10": 2.67, "HSE06+rVV10": 2.79, "rev-vdW-DF2": 2.53, "RPBE": 2.52}, {"member": "one Se vacancy in the upper face", "note": "In r²SCAN+rVV10 the cell's moment is 1 μB at the upper landing and 3 at the top, so the barrier assumes that the spin changes freely on the way.", "r²SCAN+rVV10": 1.6, "HSE06+rVV10": 1.72, "rev-vdW-DF2": 1.58, "RPBE": 1.4}, {"member": "two Se vacancies, one in each face and as close as they can be", "r²SCAN+rVV10": 0.56, "HSE06+rVV10": 0.56, "rev-vdW-DF2": 0.52, "RPBE": 0.75}], "agreement": {"margin": 0.1, "all methods": {"on_each_member's_sign": {"disagree": 0}, "on_each_pair's_order": {"disagree": 0}}, "HSE06+rVV10 against r²SCAN+rVV10": {"on_each_member's_sign": {"disagree": 0}, "on_each_pair's_order": {"disagree": 0}, "mean_difference": 0.08, "mean_absolute_difference_as_percent_of_the_mean_size": 5.0, "mean_absolute_difference_in_changes_between_members_as_percent_of_their_mean_size": 5.7}, "rev-vdW-DF2 against r²SCAN+rVV10": {"on_each_member's_sign": {"disagree": 0}, "on_each_pair's_order": {"disagree": 0}, "mean_difference": -0.0667, "mean_absolute_difference_as_percent_of_the_mean_size": 4.1, "mean_absolute_difference_in_changes_between_members_as_percent_of_their_mean_size": 5.7}, "RPBE against r²SCAN+rVV10": {"on_each_member's_sign": {"disagree": 0}, "on_each_pair's_order": {"disagree": 0}, "mean_difference": -0.0533, "mean_absolute_difference_as_percent_of_the_mean_size": 11.2, "mean_absolute_difference_in_changes_between_members_as_percent_of_their_mean_size": 18.5}}}, {"quantity": "the atom's binding energy in the deepest minimum that was found at the opening with the sheet's atoms in their places, from the free atom (positive where it binds), in eV", "methods_and_checks": ["Plane-wave PAW DFT in our DFT code, on a neutral, free-standing sheet. r²SCAN+rVV10 (in TaS₂ and NbS₂, rev-vdW-DF2) relaxed the minima and paths, which the learned potential PET-MAD-S 1.6 proposed, and the other functionals are single points at its structures. The barriers are unchecked, as we found no measured one for a metal's passage through a known opening. Against related measurements, mostly on supported sheets or bulk crystals, r²SCAN+rVV10 missed two of our marks. Taking a top under the free atom's energy plus 0.3 eV as passable, it gave 4 of 5 reported outcomes (3 of them inferred with DFT's help), but not the only one that was blocked, Au at bilayer silica. For K on graphene it gave a binding 46% (0.46 eV) stronger, and a height just over 7% lower, than those on graphite, against marks of 25% and 7%. It met our marks on 6 bond lengths in graphene's holes (1.2% off on average; 4 are EXAFS fits of N-doped carbon powders) and on adatoms' sites and magnetism (5 of 6 right, but not Co's site). The search can miss a lower path or minimum. A second one, with other random starts and twice the effort, moved 5 of 58 random cases' barriers by over 0.1 eV: one down by 0.4 eV (53%), and four up by 8 to 14%. Another learned potential led DFT to a barrier over 0.1 eV lower in 2 of 27 (by 4 to 5%), and to such a deeper minimum in 1 of 28 (by 7% of its binding). Cells about twice as large moved 10 barriers by 0.05 eV on average (1.5% of their mean, but 45% of the smallest), and their binding energies by up to 7%, though the cases that depend most on the k-mesh weren't among them. In 4 cases VASP, on the same structures, differed by up to 0.02 eV in the barrier (at most 8%) and up to 0.13 eV in the binding energy (29% of that one)."], "members": [{"member": "no defect", "note": "The finer k-mesh moved r²SCAN+rVV10's barrier from 2.19 to 2.67 eV, so it probably depends on the cell's size too. On that mesh the guest leaves a band partly filled, which at this coverage costs an energy that a lone atom wouldn't pay.", "r²SCAN+rVV10": 2.27, "HSE06+rVV10": 2.33, "rev-vdW-DF2": 2.38, "RPBE": 1.98}, {"member": "one Se vacancy in the upper face", "r²SCAN+rVV10": 2.63, "HSE06+rVV10": 2.66, "rev-vdW-DF2": 2.45, "RPBE": 2.08}, {"member": "two Se vacancies, one in each face and as close as they can be", "r²SCAN+rVV10": 3.03, "HSE06+rVV10": 3.07, "rev-vdW-DF2": 2.77, "RPBE": 2.46}], "agreement": {"margin": 0.1, "all methods": {"on_each_member's_sign": {"disagree": 0}, "on_each_pair's_order": {"agree": 2, "disagree": 0, "too_close_to_tell": 1}}, "HSE06+rVV10 against r²SCAN+rVV10": {"on_each_member's_sign": {"disagree": 0}, "on_each_pair's_order": {"disagree": 0}, "mean_difference": 0.0433, "mean_absolute_difference_as_percent_of_the_mean_size": 1.6, "mean_absolute_difference_in_changes_between_members_as_percent_of_their_mean_size": 3.9}, "rev-vdW-DF2 against r²SCAN+rVV10": {"on_each_member's_sign": {"disagree": 0}, "on_each_pair's_order": {"agree": 2, "disagree": 0, "too_close_to_tell": 1}, "mean_difference": -0.11, "mean_absolute_difference_as_percent_of_the_mean_size": 6.9, "mean_absolute_difference_in_changes_between_members_as_percent_of_their_mean_size": 48.7}, "RPBE against r²SCAN+rVV10": {"on_each_member's_sign": {"disagree": 0}, "on_each_pair's_order": {"agree": 2, "disagree": 0, "too_close_to_tell": 1}, "mean_difference": -0.47, "mean_absolute_difference_as_percent_of_the_mean_size": 17.8, "mean_absolute_difference_in_changes_between_members_as_percent_of_their_mean_size": 36.8}}}]}